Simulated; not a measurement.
{"formula": "Ni3Zn7", "space_group": "C2/m", "property": "orbital make-up of the electronic states", "method": {"name": "r²SCAN, with Löwdin's projections of the states", "program": "our DFT code", "known_error": "In our tests on 61 crystals, our DFT code and VASP agreed within 0.05 eV on a centre and 1 point on a share nine times in ten, but another choice of orbitals often changes a share by 10 to 60% of itself, and typically moves a centre by 0.1 eV, or by 0.3 for an early metal's d and 0.7 for a metal's p."}, "notes": ["Our DFT code projects the states on free atoms' orbitals, made orthogonal by Löwdin's method, and our own script averages over energy, so counts and shares are approximate.", "A shell's centre is the mean energy of the middle 80% of its filled states, over all its element's atoms, and its marks are the means around their 10% and 90% points. Its count includes its share of the bonds, so a formally empty shell has one too.", "In our tests against measurement (in arXiv:1505.05245 and arXiv:2007.11150), r²SCAN put the d states of Zn and Cd 1.6 to 3.2 eV too high.", "Energies are from the Fermi level, and states are counted down to −12 eV, or −17 for Zn 3d. A shell may have gaps between its marks, so its centre is a mean and needn't be a level. Weight in a distant band can pull a mark far out, and the centre too.", "Densities of states are of both spins, and are converged to about 5%, except beside narrow peaks and in dips. Those at the Fermi level are averaged over about 0.1 eV, so beside a steep edge they take in its tail."], "caution": "Some of these results are doubtful; see the notes after them.", "values": {"filled_shells": {"Ni 3d": {"electrons_per_atom": 9.1, "centre_eV": -1.8, "lower_mark_eV": -3.1, "upper_mark_eV": -0.9}, "Zn 3d": {"electrons_per_atom": 10.0, "centre_eV": -7.79, "lower_mark_eV": -8.5, "upper_mark_eV": -7.1}}, "states_at_the_fermi_level_per_eV_per_atom": 0.38, "mean_states_per_eV_per_atom_in_ranges_from_the_fermi_level": {"−1.5 to 0 eV": 0.84, "−0.3 to 0 eV": 0.42, "0 to 0.3 eV": 0.34, "0 to 1.5 eV": 0.27}, "shares_at_the_fermi_level_percent": {"Ni 3d": 44, "Zn 3d": 2, "the rest": 54}, "states_at_the_fermi_level_per_eV_per_atom_of_its_element": {"Ni 3d": 0.55, "Zn 3d": 0.009}}, "structure": {"cell": {"a": 13.255, "b": 3.74, "c": 5.14, "beta": 103.44}, "sites": [["Ni", "2a", 0, 0, 0], ["Ni", "4i", 0.1945, 0, 0.6095], ["Zn", "2c", 0, 0, 0.5], ["Zn", "4i", 0.2023, 0, 0.1213], ["Zn", "4i", 0.3924, 0, 0.6856], ["Zn", "4i", 0.4013, 0, 0.1891]], "relaxed_in": "r²SCAN", "starting_structure": "a calculated one from the Alexandria database"}, "ground_state": {"method": "r²SCAN", "program": "our DFT code", "energy_above_hull_meV_per_atom": 38, "magnetic_order": "none"}, "notes_on_the_results": {"notes": ["Within 1.5 eV of the Fermi level the density of states, per eV and atom and averaged over about 0.1 eV, is highest (1.93) at −1.40 eV. It stays above half of that from −2.53 to −1.07 eV, which reaches beyond those 1.5 eV. Within 1.5 eV of the Fermi level it is lowest (0.20) at the upper end of that range.", "The rest of the states lies in shells that aren't named, such as most elements' outer s, or in no orbital, as between the atoms. At the Fermi level it is so large that the named shells are a poor description. Most metals' empty p shells aren't projected on, so their neighbours' counts and shares take in part of that weight."]}, "run_times": {"this_property": ["Our DFT code, r²SCAN single point with density of states (10 atoms, 700 k-points, 4,212-point k-mesh for the density of states): 57 s on 16 vCPUs (AMD EPYC)."]}}